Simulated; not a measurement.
{"formula": "Ca3LaTl4", "space_group": "R-3m", "property": "orbital make-up of the electronic states", "method": {"name": "r²SCAN, with Löwdin's projections of the states", "program": "our DFT code", "known_error": "In our tests on 61 crystals, our DFT code and VASP agreed within 0.05 eV on a centre and 1 point on a share nine times in ten, but another choice of orbitals often changes a share by 10 to 60% of itself, and typically moves a centre by 0.1 eV, or by 0.3 for an early metal's d and 0.7 for a metal's p."}, "notes": ["Our DFT code projects the states on free atoms' orbitals, made orthogonal by Löwdin's method, and our own script averages over energy, so counts and shares are approximate.", "A shell's centre is the mean energy of the middle 80% of its filled states, over all its element's atoms, and its marks are the means around their 10% and 90% points. Its count includes its share of the bonds, so a formally empty shell has one too.", "Energies are from the Fermi level, and states are counted down to −12 eV, or −17 for La 5d, Tl 6s and Tl 6p. A shell may have gaps between its marks, so its centre is a mean and needn't be a level. Weight in a distant band can pull a mark far out, and the centre too.", "Densities of states are of both spins, and are converged to about 5%, except beside narrow peaks and in dips. Those at the Fermi level are averaged over about 0.1 eV, so beside a steep edge they take in its tail.", "The rest of the states lies in shells that aren't named, such as most elements' outer s, or in no orbital, as between the atoms. Most metals' empty p shells aren't projected on, so their neighbours' counts and shares take in part of that weight.", "The empty d shell of Ca is projected on for the shares, and not for the counts.", "The d shells of Ca and La are wide enough to take in part of the neighbours' states, so their weight in the filled states and at the Fermi level can be too high.", "The f shell of La is empty in the free atom, so its count is mixed in from other states, and its weight in the filled states and at the Fermi level depends much on the projection.", "These states are calculated without spin–orbit coupling, which would split Tl 6p."], "values": {"filled_shells": {"La 5d": {"electrons_per_atom": 2.2, "centre_eV": -2.19, "lower_mark_eV": -7.0, "upper_mark_eV": -0.3}, "La 4f": {"electrons_per_atom": 0.2, "centre_eV": -0.97, "lower_mark_eV": -4.5, "upper_mark_eV": -0.1}, "Tl 6s": {"electrons_per_atom": 1.6, "centre_eV": -6.68, "lower_mark_eV": -7.7, "upper_mark_eV": -4.1}, "Tl 6p": {"electrons_per_atom": 2.5, "centre_eV": -1.53, "lower_mark_eV": -4.3, "upper_mark_eV": -0.4}}, "states_at_the_fermi_level_per_eV_per_atom": 0.63, "mean_states_per_eV_per_atom_in_ranges_from_the_fermi_level": {"−1.5 to 0 eV": 0.58, "−0.3 to 0 eV": 0.49, "0 to 0.3 eV": 0.6, "0 to 1.5 eV": 0.77}, "shares_at_the_fermi_level_percent": {"Tl 6p": 48, "Ca 3d": 23, "La 5d": 17, "Tl 6s": 4, "La 4f": 3, "the rest": 4}, "states_at_the_fermi_level_per_eV_per_atom_of_its_element": {"Ca 3d": 0.39, "La 5d": 0.86, "La 4f": 0.18, "Tl 6s": 0.047, "Tl 6p": 0.61}}, "structure": {"cell": {"a": 5.495, "c": 27.147}, "sites": [["Ca", "3a", 0, 0, 0], ["Ca", "6c", 0, 0, 0.2521], ["La", "3b", 0, 0, 0.5], ["Tl", "6c", 0, 0, 0.1234], ["Tl", "6c", 0, 0, 0.3745]], "relaxed_in": "r²SCAN", "starting_structure": "a calculated one from the Alexandria database"}, "ground_state": {"method": "r²SCAN", "program": "our DFT code", "energy_above_hull_meV_per_atom": 1, "magnetic_order": "none"}, "notes_on_the_results": {"notes": ["Within 1.5 eV of the Fermi level the density of states, per eV and atom and averaged over about 0.1 eV, is highest (1.80) at the upper end of that range. Within 1.5 eV of the Fermi level it is lowest (0.37) at −0.30 eV."]}, "run_times": {"this_property": ["Our DFT code, r²SCAN single point with density of states, 2 runs (8 atoms, 8×8×8 k-mesh, 14×14×14 k-mesh for the density of states): 37 s to 1.8 min each on 16 vCPUs (Intel Xeon).", "Of these, the runs added for the analysis of the shells (methods run: r²SCAN) used 9.9 vCPU-minutes.", "Of these, the runs added for the analysis of the Fermi level (methods run: r²SCAN) used 28 vCPU-minutes.", "A calculation may also rest on runs that weren't added for it."]}}